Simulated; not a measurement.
{"formula": "SrGeP2", "space_group": "C2/c", "property": "Bader charges", "method": {"name": "r²SCAN, with Bader's analysis of the density", "program": "our DFT code", "known_error": "In our tests on over 100 crystals, our DFT code's and VASP's mean charges of an element differed by 0.01 e in the median, and by about 0.3 e at most, in perchlorates, where our DFT code's match a calculation with all the electrons."}, "notes": ["Sites are numbered by element in the order of the structure's list, and are given only where an element's atoms differ by 0.05 e or more.", "A Bader charge is not an oxidation state: in a salt it's usually smaller, and in an alloy it also counts how the atoms share the space.", "Our own script averages the atoms' charges, and gives any maximum of the density on a bond between two like atoms of a non-metal or metalloid to those atoms.", "The remaining notes are on the crystal's structure and ground state.", "The gap in r²SCAN is typically 20 to 30% too narrow, by our tests."], "values": {"mean_charges_e": {"Sr": 1.48, "Ge": 0.73, "P": -1.1}, "charges_of_unlike_sites_e": {"P1": -1.08, "P2": -1.11, "P3": -1.1, "P4": -1.14, "P5": -1.09}, "mean_basin_volumes_Å3": {"Sr": 19.9, "Ge": 16.3, "P": 30.5}}, "structure": {"cell": {"a": 10.6, "b": 10.542, "c": 14.152, "beta": 100.62}, "sites": [["Sr", "8f", 0.0187, 0.1719, 0.3918], ["Sr", "8f", 0.2037, 0.4539, 0.1185], ["Ge", "8f", 0.1028, 0.1875, 0.6581], ["Ge", "8f", 0.1441, 0.4369, 0.8393], ["P", "4e", 0, 0.4187, 0.25], ["P", "4e", 0, 0.9437, 0.25], ["P", "8f", 0.0274, 0.3323, 0.9407], ["P", "8f", 0.1901, 0.045, 0.5605], ["P", "8f", 0.2392, 0.194, 0.2467]], "relaxed_in": "r²SCAN", "starting_structure": "a calculated one from the Alexandria database"}, "ground_state": {"method": "r²SCAN", "program": "our DFT code", "energy_above_hull_meV_per_atom": 42, "magnetic_order": "none"}, "run_times": {"this_property": ["Our DFT code, r²SCAN single point with Bader charges (32 atoms, 50 k-points): 27 s on 16 vCPUs (AMD EPYC)."]}}